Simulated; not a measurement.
{"formula": "Rb2TeS3", "space_group": "P2_1/c", "property": "electric field gradients and quadrupole couplings", "method": {"name": "r²SCAN+rVV10", "program": "dft", "known_error": "In our tests on 74 crystals, 83 quadrupole couplings of various elements lay typically 10% from the measured ones, and within 25% four times in five, though small ones can be far off."}, "notes": ["The gradients are for atoms at rest. Vzz is the tensor's principal value of largest size. A coupling is the size of eQVzz/h, for the isotope's tabulated quadrupole moment Q (Stone, IAEA, INDC(NDS)-0833, 2021). A site's number counts its element's sites in the structure's order.", "Spin–orbit coupling is left out, which can move the gradients at and beside Te. In our tests it moved some heavy elements' by next to nothing, and Bi's in Bi₂Se₃ by over half.", "The remaining notes are on the crystal's structure and ground state.", "The gap in r²SCAN+rVV10 is typically 20 to 30% too narrow, by our tests."], "caution": "Some of these results are doubtful; see the notes after them.", "values": {"sites": {"Rb1": {"Vzz_1e21_V_per_m2": 3.29, "asymmetry": 0.84, "Vzz_axis": "towards a neighbouring S", "isotope": "87Rb", "quadrupole_coupling_size_MHz": 10.6, "highest_NQR_line_MHz": 5.89}, "Rb2": {"Vzz_1e21_V_per_m2": -1.93, "asymmetry": 0.31, "Vzz_axis": "at 32° to its shortest bond (to S)", "isotope": "87Rb", "quadrupole_coupling_size_MHz": 6.23, "highest_NQR_line_MHz": 3.16}, "Te": {"Vzz_1e21_V_per_m2": -37.2, "asymmetry": 0.06}, "S1": {"Vzz_1e21_V_per_m2": 21.6, "asymmetry": 0.01, "isotope": "33S", "quadrupole_coupling_size_MHz": 36.3, "highest_NQR_line_MHz": 18.1}, "S2": {"Vzz_1e21_V_per_m2": 21.1, "asymmetry": 0.0, "isotope": "33S", "quadrupole_coupling_size_MHz": 35.4, "highest_NQR_line_MHz": 17.7}, "S3": {"Vzz_1e21_V_per_m2": 20.4, "asymmetry": 0.02, "isotope": "33S", "quadrupole_coupling_size_MHz": 34.2, "highest_NQR_line_MHz": 17.1}}}, "structure": {"cell": {"a": 6.601, "b": 13.652, "c": 9.289, "beta": 92.13}, "sites": [["Rb", "4e", 0.2321, 0.2584, 0.107], ["Rb", "4e", 0.2585, 0.5849, 0.1331], ["Te", "4e", 0.1993, 0.5739, 0.6745], ["S", "4e", 0.153, 0.0835, 0.8693], ["S", "4e", 0.2391, 0.0614, 0.333], ["S", "4e", 0.2637, 0.7093, 0.8286]], "relaxed_in": "r²SCAN+rVV10", "starting_structure": "a calculated one from the Open Quantum Materials Database"}, "ground_state": {"method": "r²SCAN+rVV10", "program": "dft", "energy_above_hull_meV_per_atom": 11, "magnetic_order": "none"}, "notes_on_the_results": {"notes": ["Where the asymmetry is near 1, Vzz's sign and axis say little.", "The remaining notes are on the crystal's structure and ground state.", "The crystal lies 11 meV per atom above another structure of this formula, one built by analogy with a form of Cs₂TeS₃, in space group P2_1/c too but with its atoms arranged differently."]}, "run_times": {"this_property": ["r²SCAN+rVV10 single point with electric field gradients (24 atoms, 48 k-points): 24 s on 16 vCPUs (Intel Xeon)."]}}